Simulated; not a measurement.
{"formula": "CsGeCl3", "space_group": "R3m", "property": "relaxed structure and ground state", "method": {"name": "PBE", "program": "VASP 6.6.1", "in_general": "The crystal is relaxed with density functional theory in VASP, a plane-wave PAW code, using PBE, a GGA functional, with spin. DFT starts from a learned potential's guess (PET-MAD or PET-OMat) where that lies near the starting structure, and from the starting structure too where the guess goes far. A few collinear magnetic orders are tried wherever a moment survives, and the relaxation keeps the starting symmetry unless such an order lowers it. All this is at 0 K, for perfectly ordered crystals, without zero-point energy, spin–orbit coupling, a Hubbard U or long-range dispersion forces. VASP gives the energies, forces and stresses, and our own optimiser moves the atoms and the cell, with the stress corrected for the finite cutoff."}, "structure": {"cell": {"a": 7.751, "c": 9.771}, "sites": [["Cs", "3a", 0, 0, 0], ["Ge", "3a", 0, 0, 0.4839], ["Cl", "9b", 0.1526, 0.8474, 0.3543]], "relaxed_in": "PBE", "starting_structure": "a calculated one from the Materials Project", "before_relaxation": {"space_group": "R3m", "cell": {"a": 7.694, "c": 9.535}, "sites": [["Cs", "3a", 0, 0, 0], ["Ge", "3a", 0, 0, 0.4829], ["Cl", "9b", 0.1506, 0.8494, 0.351]]}}, "values": {"volume_Å3_per_atom": 33.89, "density_g_per_cm3": 3.06, "formation_energy_eV_per_atom": -1.391, "band_gap_eV": 2.11, "least_direct_gap_eV": 2.11, "magnetic_order": "none"}, "notes_on_the_results": {"notes": ["Relaxed CsGeCl₃: space group R3m, 5 atoms in the primitive cell, 33.89 Å³ per atom, 3.06 g/cm³", "Neighbours: Cs has 12 Cl (6 at 3.89, 3 at 3.90 and 3 at 4.02 Å) [CsCl₁₂ cuboctahedron]. Ge has 3 Cl at 2.41 Å [GeCl₃ trigonal pyramid]. Cl has 1 Ge at 2.41 Å and 4 Cs (2 at 3.89, 1 at 3.90 and 1 at 4.02 Å).", "Formation energy: −1.391 eV per atom, from bcc Cs (space group Im-3m), Ge (space group Fd-3m) and Cl₂ molecules.", "Magnetism: no moments survive from a start with parallel spins.", "Band gap (PBE): 2.11 eV, direct, at the zone-boundary point k = (0, 0, 1.5). Here k is in the reciprocal axes of the conventional cell."]}, "run_times": {"this_calculation": ["VASP, PBE single point (5 atoms, 32 k-points, spin-polarised, light settings): 24 s on 16 vCPUs (AMD EPYC).", "The learned potential PET-OMat, finite-difference Hessian to precondition DFT's relaxation, 3 runs (5 atoms): 6 to 9 s each on 4 vCPUs (Intel Xeon), summing to 23 s.", "VASP, PBE relaxation, 3 runs (5 atoms): from 37 s (32 k-points, 3 steps) to 50 s (112 k-points, 3 steps) on 16 vCPUs (AMD EPYC), summing to 2.1 min.", "VASP, PBE single point with band energies (5 atoms, 54 k-points, bands at 87 k-points): 35 s on 16 vCPUs (AMD EPYC).", "Together these used 52 vCPU-minutes."]}}